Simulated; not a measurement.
{"property": "core-level binding energies and their shifts (XPS)", "surface": "Si(100)-(2×1), with one Cl on each dimer atom", "species": "SO2 (sulfur dioxide), after a reaction on the surface. 1 of its O is bonded to 1 Si of the surface; its S is bonded to 1 Si of the surface. It has gone into one of the slab's bonds. Within the slab 1 Si–Si bond opened.", "structure_from": "r²SCAN+rVV10 in our DFT code relaxed it, after a search with a learned potential. That search was for the whole adsorbate and met this product on the way, so other products may lie lower, and the barrier to it wasn't calculated. In that functional it lies at -0.33 eV from the clean slab and the free adsorbate.", "series": ["Core levels of the products of the adsorption of SO2 on Si(100), changing how the surface is ended"], "slab": "The slab was cut from the bulk crystal, with 7 atomic layers and an H-capped back. The lowest 2 layers and their H are held. Here its cell has 56 Si, 16 H, 8 Cl, 2 O and S in all, on 1.18 nm², which makes 0.85 of the added species per nm².", "definition": "A binding energy is the energy that takes one electron out of that atom's core shell, with the other electrons relaxed and the nuclei held, as in the main line of an X-ray photoelectron spectrum (XPS). It counts from the clean face's vacuum level, with the substrate's own lines held where they are on the clean face, as spectra are aligned in practice. A measured spectrum counts from the sample's Fermi level, and so lies several eV lower, so it's the distances between the lines here, the substrate's included, that compare with one. A shift is this line less the other, so that a positive one is a higher binding energy. Its initial-state part is the change in the depth of the shell's Kohn–Sham level without a hole, and its final-state part is the rest, which is negative where the hole is better screened. Satellites, multiplets and vibrations are left out.", "method": "Plane-wave PAW DFT in VASP 6.6.1, in r²SCAN, HSE06 and PBEsol, all on that one structure, with a cutoff of 450 eV, real-space projectors, Gaussian smearing of 0.05 eV, a shifted 2×2 mesh, and the Coulomb kernel cut off across the vacuum. The PAW files are Si_GW, H, Cl_GW, O and S_GW. Each energy is the difference of two self-consistent total energies, with and without the hole (ΔSCF). The hole is spherical and has no spin, and the rest of the core is frozen. The runs have no spin. The electron leaves the slab. Our own classical correction turns the thin slab, with a hole in every cell, into a thick solid with one hole. It treats the hole as a charge in a layered dielectric (after Komsa and Pasquarello, Phys. Rev. Lett. 110, 095505, 2013), whose permittivity is the slab's own answer to a field in r²SCAN. With a hole the bands' fillings are held, with few or no empty bands, so VASP's warnings of too few bands and of their order are expected. The energy is minimised until a step gains under 3 meV, or for at most 16 steps (twice, if those still gain over 30), in PBEsol from the ground state's orbitals, and then in each other functional from the last one's. That aims at the state which grows out of the ground state, though where the hole pulls an empty level down, electrons can drift into it. HSE06 took one point of that mesh, plus r²SCAN's change from there to the whole mesh. Charges are Bader's, from critic2, and count the hole's own. They're only a rough guide to a shift, since a hole makes its atom's basin swell, and the border between two atoms of one element moves easily. So a species' gain of Bader electrons overstates what the hole draws from the slab, most of all where its atom is bonded to the surface. A bond here is a distance within about 0.4 Å of the sum of two covalent radii.", "scale": "The calculation gives only differences, so each functional is made to match one measured line of each element, which no shift depends on: S 2p3/2 at 170.2 eV in H2S gas (as given by Jolly, 1980); O 1s at 539.9 eV in H2O gas (as given by Ozaki et al., 2016); Si 2p3/2 at 107.1 eV in SiH4 gas (our estimate from the 107.3 eV that Ozaki et al., 2016 give for Si 2p, which we take for the doublet's centre).", "known_errors": "Our lab check was on bare and ended faces of Si, Ge, diamond and SiC, small organic molecules on Si and Ge, and bare III–V faces. r²SCAN missed 31 measured shifts between two lines of one element in one sample by 0.12 eV on average, or 25% of their mean size (HSE06 by 0.12 eV and PBEsol by 0.14 eV), and by 0.6 at most, and had the right sign in 24 of the 25 of 0.2 eV or more. It missed 6 distances between lines of unlike elements by 0.17 eV on average, or 0.06% (HSE06 by 0.16 eV and PBEsol by 0.24 eV), and by 0.3 at most. In a change of those from one species or surface to another it missed by 0.23 eV, or 25% of the changes' mean size. That met our own marks. It had no case like this one, with such a species on this sort of substrate, so these values' errors may be larger. On the molecules by which we chose the PAW files, r²SCAN's shifts differed on average from those of all-electron PySCF, whose whole core relaxes, by 0.29 eV for S (6%; 6 molecules; 0.05 eV in the final-state part alone), 0.03 eV for O (2%; 8 molecules; 0.05 eV in the final-state part alone) and 0.18 eV for Si (7%; 6 molecules; 0.11 eV in the final-state part alone). In tests on a few insulators and semiconductors, a line moved by 0.03 eV on average and 0.16 at most with the holes twice as far apart, at the same coverage (21 holes, in PBEsol); by 0.03 eV on average and 0.10 at most with a thicker slab (9 holes, in PBEsol); by 0.01 eV on average and 0.08 at most with a finer k-mesh (15 holes, in PBEsol); by 0.03 eV on average and 0.13 at most with a cutoff of 600 eV and exact projectors (9 holes, in r²SCAN). No shift of a surface species from a free molecule was checked against measurements, and such a one also has the error of the face's vacuum level. The lines are for this coverage, and include the field of the species in the other cells. In three PBEsol tests outside metals, a quarter of the coverage moved a line by 0.14 to 0.37 eV, or 14 to 27% of the species' change to the vacuum level. A line also depends on its structure: bonds 0.02 Å shorter moved one molecule's Hf 4f by 0.22 eV.", "substrate": {"about": "Its own lines are of a hole on one atom near the clean slab's middle, which is only 6 Å under its outermost atoms, moved by their initial-state shifts to the mean of that element's atoms there.", "binding_energy_eV": {"Si 2p3/2": {"r²SCAN": 104.93, "HSE06": 105.07, "PBEsol": 105.01}}, "standard_deviation_of_those_atoms'_levels_in_r²SCAN_eV": {"Si": 0.14}, "electronic_permittivity_in_the_slab's_middle_in_r²SCAN": 11.6, "change_of_the_vacuum_level_from_the_clean_face's_in_r²SCAN_eV": -0.04}, "lines": [{"line": "S 2p3/2", "atom": "S1", "which_is": "S in O2S, bonded to 2 O, and to Si of the surface", "atoms_like_it_with_itself": 1, "bond_lengths_ang": {"O": [1.48, 1.65], "surface Si": [2.25]}, "height_over_the_clean_face's_outermost_heavy_atom_ang": -0.2, "doubt": "Its energy was slow to settle, probably as electrons drifted into a level that the hole pulls down. So every functional's value may include some or all of that transfer, and a measured line may be split, or lie higher. ", "binding_energy_eV": {"r²SCAN": 170.93, "HSE06": 171.11, "PBEsol": 170.72}, "shifts": [{"from": "free SO2's S bonded to 2 O", "eV": {"r²SCAN": -3.82, "HSE06": -3.86, "PBEsol": -3.81}, "initial-state_part_in_r²SCAN_eV": -0.35, "final-state_part_in_r²SCAN_eV": -3.47}], "in_r²SCAN": {"bader_charge_without_and_with_the_hole_e": [1.26, 1.0], "species'_gain_of_bader_electrons_with_the_hole": 0.53, "correction_for_the_hole's_images_already_included_eV": 2.53}}, {"line": "O 1s", "atom": "O2", "which_is": "O in O2S, bonded to S, and to Si of the surface", "atoms_like_it_with_itself": 1, "bond_lengths_ang": {"S": [1.65], "surface Si": [1.67]}, "height_over_the_clean_face's_outermost_heavy_atom_ang": -1.0, "binding_energy_eV": {"r²SCAN": 537.47, "HSE06": 537.46, "PBEsol": 537.44}, "shifts": [{"from": "free SO2's O bonded to S", "eV": {"r²SCAN": -2.4, "HSE06": -2.39, "PBEsol": -2.5}, "initial-state_part_in_r²SCAN_eV": 0.4, "final-state_part_in_r²SCAN_eV": -2.8}], "in_r²SCAN": {"bader_charge_without_and_with_the_hole_e": [-1.4, -0.85], "species'_gain_of_bader_electrons_with_the_hole": 0.38, "correction_for_the_hole's_images_already_included_eV": 2.52}}, {"line": "O 1s", "atom": "O3", "which_is": "O in O2S, bonded to S", "atoms_like_it_with_itself": 1, "bond_lengths_ang": {"S": [1.48]}, "height_over_the_clean_face's_outermost_heavy_atom_ang": -0.2, "binding_energy_eV": {"r²SCAN": 536.36, "HSE06": 536.3, "PBEsol": 536.39}, "shifts": [{"from": "free SO2's O bonded to S", "eV": {"r²SCAN": -3.51, "HSE06": -3.54, "PBEsol": -3.55}, "initial-state_part_in_r²SCAN_eV": -0.7, "final-state_part_in_r²SCAN_eV": -2.81}], "in_r²SCAN": {"bader_charge_without_and_with_the_hole_e": [-1.25, -0.75], "species'_gain_of_bader_electrons_with_the_hole": 0.42, "correction_for_the_hole's_images_already_included_eV": 2.56}}, {"line": "Si 2p3/2", "atom": "Si4", "which_is": "surface Si bonded to Cl and 2 Si, and to S of the species", "atoms_like_it_with_itself": 1, "bond_lengths_ang": {"Cl": [2.04], "Si": [2.33, 2.34], "species S": [2.25]}, "height_over_the_clean_face's_outermost_heavy_atom_ang": -1.9, "binding_energy_eV": {"r²SCAN": 105.94, "HSE06": 106.12, "PBEsol": 105.89}, "shifts": [{"from": "the substrate's own line", "eV": {"r²SCAN": 1.02, "HSE06": 1.05, "PBEsol": 0.89}, "initial-state_part_in_r²SCAN_eV": 0.76, "final-state_part_in_r²SCAN_eV": 0.26}], "in_r²SCAN": {"bader_charge_without_and_with_the_hole_e": [0.96, -0.06], "correction_for_the_hole's_images_already_included_eV": 2.47}}, {"line": "Si 2p3/2", "atom": "Si5", "which_is": "surface Si bonded to Cl and 2 Si, and to O of the species", "atoms_like_it_with_itself": 1, "bond_lengths_ang": {"Cl": [2.04], "Si": [2.33, 2.35], "species O": [1.67]}, "height_over_the_clean_face's_outermost_heavy_atom_ang": -1.9, "binding_energy_eV": {"r²SCAN": 106.58, "HSE06": 106.7, "PBEsol": 106.48}, "shifts": [{"from": "the substrate's own line", "eV": {"r²SCAN": 1.65, "HSE06": 1.63, "PBEsol": 1.47}, "initial-state_part_in_r²SCAN_eV": 1.12, "final-state_part_in_r²SCAN_eV": 0.53}], "in_r²SCAN": {"bader_charge_without_and_with_the_hole_e": [1.42, 0.6], "correction_for_the_hole's_images_already_included_eV": 2.44}}], "agreement_of_the_functionals": {"shifts_whose_sign_they_agree_on": 5, "shifts_whose_sign_they_disagree_on": 0, "their_mean_span": "0.11 eV, or 4% of the shifts' mean size"}, "clean_face's_top_atoms'_binding_energies_in_r²SCAN_eV": ["Si bonded to Cl and 3 Si, 1.9 Å deep: 105.80", "Si bonded to 4 Si, 3.2 Å deep: 104.85"], "structure": {"about": "In Å, with z along the outward normal. The atoms with lines are numbered, and the rest of the species and the slab's nearest atoms follow.", "cell_ang": [[10.872, 0.0, 0.0], [0.0, 10.872, 0.0], [0.0, 0.0, 22.0]], "atoms": ["S1 0.00 0.00 0.00", "O2 1.45 -0.12 -0.78", "O3 -0.64 -1.34 -0.04", "Si4 -0.84 1.17 -1.73", "Si5 1.88 -1.46 -1.69", "Cl -1.92 2.47 -0.59", "Cl 2.46 -2.83 -0.30", "Si 0.63 2.47 -2.99", "Si 3.33 -0.18 -3.01", "Si -2.20 -0.26 -2.99", "Si 0.42 -2.81 -2.93", "Si -1.36 -3.75 -1.67", "Si -3.07 -2.03 -1.71", "Cl -0.92 -4.43 0.22", "Cl -3.75 -1.40 0.13", "Si 4.12 1.64 -1.74", "Cl 4.55 1.11 0.20"]}, "run_times": ["the ground state of a slab in VASP, in PBEsol and then r²SCAN, with its answer to a field (83 atoms): 363 s on 16 vCPUs (Intel Xeon).", "the ground state of a slab in VASP, in PBEsol and then r²SCAN and then HSE06 (83 atoms): 676 s on 16 vCPUs (AMD EPYC).", "a core hole of a slab in VASP, in PBEsol and then r²SCAN, 5 runs (83 atoms): 219 to 316 s each on 16 vCPUs (AMD EPYC, Intel Xeon).", "a core hole of a slab in VASP, in PBEsol and then r²SCAN and then HSE06, 5 runs (83 atoms): 386 to 534 s each on 16 vCPUs (AMD EPYC, Intel Xeon)."]}